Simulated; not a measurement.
{"formula": "AgTlPo", "space_group": "Pnma", "property": "Bader charges", "method": {"name": "r²SCAN+rVV10, with Bader's analysis of the density", "program": "our DFT code", "known_error": "In our tests on over 100 crystals, our DFT code's and VASP's mean charges of an element differed by 0.01 e in the median, and by about 0.3 e at most, in perchlorates, where our DFT code's match a calculation with all the electrons."}, "notes": ["A Bader charge is not an oxidation state: in a salt it's usually smaller, and in an alloy it also counts how the atoms share the space.", "Our own script averages the atoms' charges, and gives any maximum of the density on a bond between two like atoms of a non-metal or metalloid to those atoms.", "The values leave out spin–orbit coupling.", "The remaining notes are on the crystal's structure and ground state.", "Nearly all the compounds of Po from which the hull is built are copies of like elements' compounds, so a missing competing phase is likelier than usual.", "Without spin–orbit coupling, the gap in r²SCAN+rVV10 of a compound of Pb, Bi or Po can be far wider than the real one, as it is in PbTe and Bi₂Te₃.", "With spin–orbit coupling a gap in r²SCAN+rVV10 is usually too narrow, so it needn't be nearer the real one than the gap without."], "values": {"mean_charges_e": {"Ag": 0.03, "Tl": 0.39, "Po": -0.41}, "mean_basin_volumes_Å3": {"Ag": 22.6, "Tl": 30.2, "Po": 35.2}}, "structure": {"cell": {"a": 8.536, "b": 5.001, "c": 8.244}, "sites": [["Ag", "4c", 0.1666, 0.25, 0.0899], ["Tl", "4c", 0.4845, 0.25, 0.8164], ["Po", "4c", 0.3061, 0.25, 0.4078]], "relaxed_in": "r²SCAN+rVV10", "starting_structure": "a guess, made by putting other elements into another crystal's structure, with its cell estimated from like compounds, by learned potentials and a fit to DFT's volumes"}, "ground_state": {"method": "r²SCAN+rVV10", "program": "our DFT code", "energy_above_hull_meV_per_atom": 14, "magnetic_order": "none"}, "run_times": {"this_property": ["Our DFT code, r²SCAN+rVV10 single point with Bader charges (12 atoms, 128 k-points): 28 s on 4 vCPUs (AMD EPYC)."]}}